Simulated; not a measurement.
{"formula": "Ca10V6O25", "space_group": "P-6", "property": "infrared spectrum", "method": {"name": "r²SCAN, from the harmonic vibrations at Γ and the Born charges", "program": "dft", "known_error": "In our tests of r²SCAN on 200 measured infrared and Raman lines of 41 crystals, half of the frequencies were within 1.6% and nine in ten within 7%, soft ones worst, but no intensity was compared with a measurement."}, "notes": ["By symmetry, the optical modes are 24A′ + 16E″, seen in Raman spectra alone; 16A″, seen in infrared spectra alone; and 24E′, seen in both Raman and infrared spectra.", "Only a few kinds of bond are examined in naming a mode's motion, so it may also stretch others.", "The lines are at their harmonic, transverse frequencies, and a negative one is imaginary. Stability away from Γ wasn't calculated. Intensities are areas, averaged over directions and for a mole of the formula as it's written. A relative one has the largest as 100, and is null where symmetry forbids the line. Brackets give the direction of the field that is absorbed. Only the main shares of the kinetic energy are given.", "The remaining notes are on the crystal's structure and ground state.", "In our tests on thirteen oxides of pentavalent V, the gap in r²SCAN was from 13% narrower than the measured one to 30% wider, and more often wider."], "caution": "Some of these results are doubtful; see the notes after them.", "structure": {"cell": {"a": 9.943, "c": 6.86}, "sites": [["Ca", "2g", 0, 0, 0.2448], ["Ca", "2h", "1/3", "2/3", 0.2513], ["Ca", "3j", 0.459, 0.1013, 0], ["Ca", "3k", 0.3834, 0.3233, 0.5], ["V", "3j", 0.0863, 0.7201, 0], ["V", "3k", 0.0263, 0.3045, 0.5], ["O", "1e", "2/3", "1/3", 0], ["O", "3j", 0.0243, 0.8506, 0], ["O", "3j", 0.19, 0.4749, 0], ["O", "3k", 0.076, 0.8802, 0.5], ["O", "3k", 0.1581, 0.4982, 0.5], ["O", "6l", 0.0216, 0.6003, 0.1979], ["O", "6l", 0.3436, 0.097, 0.3069]], "relaxed_in": "r²SCAN", "starting_structure": "a calculated one from the Alexandria database"}, "values": {"infrared_active_lines": 40, "strongest_line_cm-1": 826, "its_intensity_km_per_mol": 8158, "total_intensity_km_per_mol": 28484, "highest_polar_longitudinal_frequency_cm-1": 934, "lines": [{"frequency_cm-1": -20, "symmetry": "E″", "relative_intensity": null, "raman_active": true, "kinetic_energy": "O 66%, Ca 28%", "motion": "turns VO₄ groups"}, {"frequency_cm-1": 63, "symmetry": "A″ (∥ c)", "relative_intensity": 0, "raman_active": false, "kinetic_energy": "O 87%", "motion": "turns VO₄ groups"}, {"frequency_cm-1": 77, "symmetry": "A′", "relative_intensity": null, "raman_active": true, "kinetic_energy": "O 53%, V 30%, Ca 17%", "motion": "shifts VO₄ groups"}, {"frequency_cm-1": 84, "symmetry": "E′ (⊥ c)", "relative_intensity": 4, "raman_active": true, "kinetic_energy": "Ca 45%, O 41%"}, {"frequency_cm-1": 90, "symmetry": "E″", "relative_intensity": null, "raman_active": true, "kinetic_energy": "O 50%, Ca 36%"}, {"frequency_cm-1": 100, "symmetry": "E′ (⊥ c)", "relative_intensity": 0, "raman_active": true, "kinetic_energy": "O 47%, Ca 35%, V 18%"}, {"frequency_cm-1": 102, "symmetry": "A″ (∥ c)", "relative_intensity": 0, "raman_active": false, "kinetic_energy": "O 78%", "motion": "turns VO₄ groups"}, {"frequency_cm-1": 109, "symmetry": "A′", "relative_intensity": null, "raman_active": true, "kinetic_energy": "O 49%, V 26%, Ca 25%", "motion": "shifts VO₄ groups"}, {"frequency_cm-1": 112, "symmetry": "E″", "relative_intensity": null, "raman_active": true, "kinetic_energy": "Ca 43%, O 36%, V 21%"}, {"frequency_cm-1": 116, "symmetry": "E′ (⊥ c)", "relative_intensity": 1, "raman_active": true, "kinetic_energy": "Ca 48%, O 35%, V 18%"}, {"frequency_cm-1": 124, "symmetry": "A′", "relative_intensity": null, "raman_active": true, "kinetic_energy": "O 42%, Ca 32%, V 27%", "motion": "shifts VO₄ groups"}, {"frequency_cm-1": 128, "symmetry": "E″", "relative_intensity": null, "raman_active": true, "kinetic_energy": "Ca 48%, O 28%, V 24%"}, {"frequency_cm-1": 138, "symmetry": "A″ (∥ c)", "relative_intensity": 0, "raman_active": false, "kinetic_energy": "O 57%, Ca 32%"}, {"frequency_cm-1": 146, "symmetry": "E′ (⊥ c)", "relative_intensity": 2, "raman_active": true, "kinetic_energy": "O 46%, Ca 32%, V 22%"}, {"frequency_cm-1": 151, "symmetry": "A″ (∥ c)", "relative_intensity": 0, "raman_active": false, "kinetic_energy": "O 47%, Ca 47%"}, {"frequency_cm-1": 155, "symmetry": "A′", "relative_intensity": null, "raman_active": true, "kinetic_energy": "O 54%, Ca 41%"}, {"frequency_cm-1": 163, "symmetry": "E′ (⊥ c)", "relative_intensity": 10, "raman_active": true, "kinetic_energy": "Ca 44%, O 40%, V 15%"}, {"frequency_cm-1": 174, "symmetry": "E″", "relative_intensity": null, "raman_active": true, "kinetic_energy": "O 50%, Ca 46%"}, {"frequency_cm-1": 178, "symmetry": "A′", "relative_intensity": null, "raman_active": true, "kinetic_energy": "Ca 47%, O 40%"}, {"frequency_cm-1": 179, "symmetry": "A″ (∥ c)", "relative_intensity": 0, "raman_active": false, "kinetic_energy": "Ca 62%, O 38%"}, {"frequency_cm-1": 189, "symmetry": "E′ (⊥ c)", "relative_intensity": 10, "raman_active": true, "kinetic_energy": "Ca 54%, O 34%"}, {"frequency_cm-1": 195, "symmetry": "E′ (⊥ c)", "relative_intensity": 0, "raman_active": true, "kinetic_energy": "O 49%, Ca 42%"}, {"frequency_cm-1": 195, "symmetry": "A′", "relative_intensity": null, "raman_active": true, "kinetic_energy": "O 47%, Ca 27%, V 27%"}, {"frequency_cm-1": 197, "symmetry": "E″", "relative_intensity": null, "raman_active": true, "kinetic_energy": "O 60%, Ca 36%", "motion": "turns VO₄ groups"}, {"frequency_cm-1": 202, "symmetry": "A″ (∥ c)", "relative_intensity": 0, "raman_active": false, "kinetic_energy": "O 55%, V 32%"}, {"frequency_cm-1": 204, "symmetry": "E″", "relative_intensity": null, "raman_active": true, "kinetic_energy": "Ca 44%, O 43%"}, {"frequency_cm-1": 212, "symmetry": "A′", "relative_intensity": null, "raman_active": true, "kinetic_energy": "O 44%, Ca 39%, V 17%"}, {"frequency_cm-1": 216, "symmetry": "E′ (⊥ c)", "relative_intensity": 15, "raman_active": true, "kinetic_energy": "Ca 58%, O 30%"}, {"frequency_cm-1": 219, "symmetry": "A′", "relative_intensity": null, "raman_active": true, "kinetic_energy": "Ca 49%, O 43%"}, {"frequency_cm-1": 223, "symmetry": "E″", "relative_intensity": null, "raman_active": true, "kinetic_energy": "Ca 47%, O 43%"}, {"frequency_cm-1": 233, "symmetry": "E′ (⊥ c)", "relative_intensity": 4, "raman_active": true, "kinetic_energy": "Ca 58%, O 28%"}, {"frequency_cm-1": 234, "symmetry": "A″ (∥ c)", "relative_intensity": 5, "raman_active": false, "kinetic_energy": "O 51%, Ca 44%"}, {"frequency_cm-1": 236, "symmetry": "A′", "relative_intensity": null, "raman_active": true, "kinetic_energy": "O 41%, Ca 32%, V 27%"}, {"frequency_cm-1": 244, "symmetry": "E′ (⊥ c)", "relative_intensity": 4, "raman_active": true, "kinetic_energy": "Ca 64%, O 23%"}, {"frequency_cm-1": 249, "symmetry": "A″ (∥ c)", "relative_intensity": 10, "raman_active": false, "kinetic_energy": "Ca 47%, O 34%, V 19%"}, {"frequency_cm-1": 266, "symmetry": "E′ (⊥ c)", "relative_intensity": 6, "raman_active": true, "kinetic_energy": "O 48%, Ca 41%"}, {"frequency_cm-1": 267, "symmetry": "E″", "relative_intensity": null, "raman_active": true, "kinetic_energy": "O 71%, Ca 26%", "motion": "turns VO₄ groups"}, {"frequency_cm-1": 270, "symmetry": "A′", "relative_intensity": null, "raman_active": true, "kinetic_energy": "Ca 77%"}, {"frequency_cm-1": 275, "symmetry": "A″ (∥ c)", "relative_intensity": 3, "raman_active": false, "kinetic_energy": "O 65%, Ca 35%"}, {"frequency_cm-1": 287, "symmetry": "A′", "relative_intensity": null, "raman_active": true, "kinetic_energy": "Ca 87%"}, {"frequency_cm-1": 308, "symmetry": "A′", "relative_intensity": null, "raman_active": true, "kinetic_energy": "Ca 94%"}, {"frequency_cm-1": 315, "symmetry": "E″", "relative_intensity": null, "raman_active": true, "kinetic_energy": "O 70%, Ca 27%"}, {"frequency_cm-1": 321, "symmetry": "A″ (∥ c)", "relative_intensity": 5, "raman_active": false, "kinetic_energy": "O 66%, Ca 34%"}, {"frequency_cm-1": 345, "symmetry": "E″", "relative_intensity": null, "raman_active": true, "kinetic_energy": "O 92%", "motion": "bends VO₄ groups"}, {"frequency_cm-1": 350, "symmetry": "E′ (⊥ c)", "relative_intensity": 1, "raman_active": true, "kinetic_energy": "O 84%", "motion": "bends VO₄ groups"}, {"frequency_cm-1": 351, "symmetry": "A′", "relative_intensity": null, "raman_active": true, "kinetic_energy": "O 72%, V 15%", "motion": "bends VO₄ groups"}, {"frequency_cm-1": 352, "symmetry": "A″ (∥ c)", "relative_intensity": 2, "raman_active": false, "kinetic_energy": "O 88%", "motion": "bends VO₄ groups"}, {"frequency_cm-1": 356, "symmetry": "E″", "relative_intensity": null, "raman_active": true, "kinetic_energy": "O 86%", "motion": "bends VO₄ groups"}, {"frequency_cm-1": 360, "symmetry": "A″ (∥ c)", "relative_intensity": 4, "raman_active": false, "kinetic_energy": "O 76%, V 17%", "motion": "bends VO₄ groups"}, {"frequency_cm-1": 363, "symmetry": "A′", "relative_intensity": null, "raman_active": true, "kinetic_energy": "O 74%, V 22%", "motion": "bends VO₄ groups"}, {"frequency_cm-1": 366, "symmetry": "E′ (⊥ c)", "relative_intensity": 0, "raman_active": true, "kinetic_energy": "O 84%", "motion": "bends VO₄ groups"}, {"frequency_cm-1": 375, "symmetry": "E″", "relative_intensity": null, "raman_active": true, "kinetic_energy": "O 80%", "motion": "bends VO₄ groups"}, {"frequency_cm-1": 392, "symmetry": "E′ (⊥ c)", "relative_intensity": 1, "raman_active": true, "kinetic_energy": "O 72%, V 20%", "motion": "bends VO₄ groups"}, {"frequency_cm-1": 398, "symmetry": "E″", "relative_intensity": null, "raman_active": true, "kinetic_energy": "O 89%", "motion": "bends VO₄ groups"}, {"frequency_cm-1": 403, "symmetry": "A′", "relative_intensity": null, "raman_active": true, "kinetic_energy": "O 90%", "motion": "bends VO₄ groups"}, {"frequency_cm-1": 407, "symmetry": "E′ (⊥ c)", "relative_intensity": 3, "raman_active": true, "kinetic_energy": "O 86%", "motion": "bends VO₄ groups"}, {"frequency_cm-1": 416, "symmetry": "A″ (∥ c)", "relative_intensity": 2, "raman_active": false, "kinetic_energy": "O 94%", "motion": "bends VO₄ groups"}, {"frequency_cm-1": 418, "symmetry": "A″ (∥ c)", "relative_intensity": 2, "raman_active": false, "kinetic_energy": "O 91%", "motion": "bends VO₄ groups"}, {"frequency_cm-1": 420, "symmetry": "E′ (⊥ c)", "relative_intensity": 3, "raman_active": true, "kinetic_energy": "O 81%, V 16%", "motion": "bends VO₄ groups"}, {"frequency_cm-1": 427, "symmetry": "A′", "relative_intensity": null, "raman_active": true, "kinetic_energy": "O 86%", "motion": "bends VO₄ groups"}, {"frequency_cm-1": 438, "symmetry": "E′ (⊥ c)", "relative_intensity": 18, "raman_active": true, "kinetic_energy": "O 86%"}, {"frequency_cm-1": 451, "symmetry": "A′", "relative_intensity": null, "raman_active": true, "kinetic_energy": "O 80%, V 16%", "motion": "bends VO₄ groups"}, {"frequency_cm-1": 461, "symmetry": "A′", "relative_intensity": null, "raman_active": true, "kinetic_energy": "O 85%", "motion": "bends VO₄ groups"}, {"frequency_cm-1": 474, "symmetry": "E′ (⊥ c)", "relative_intensity": 6, "raman_active": true, "kinetic_energy": "O 87%", "motion": "bends VO₄ groups"}, {"frequency_cm-1": 783, "symmetry": "E′ (⊥ c)", "relative_intensity": 32, "raman_active": true, "kinetic_energy": "O 69%, V 31%", "motion": "stretches V–O antisymmetrically"}, {"frequency_cm-1": 792, "symmetry": "A′", "relative_intensity": null, "raman_active": true, "kinetic_energy": "O 74%, V 26%", "motion": "stretches V–O antisymmetrically"}, {"frequency_cm-1": 819, "symmetry": "A″ (∥ c)", "relative_intensity": 76, "raman_active": false, "kinetic_energy": "O 68%, V 32%", "motion": "stretches V–O antisymmetrically"}, {"frequency_cm-1": 826, "symmetry": "E′ (⊥ c)", "relative_intensity": 100, "raman_active": true, "kinetic_energy": "O 67%, V 33%", "motion": "stretches V–O antisymmetrically"}, {"frequency_cm-1": 832, "symmetry": "E″", "relative_intensity": null, "raman_active": true, "kinetic_energy": "O 67%, V 33%", "motion": "stretches V–O antisymmetrically"}, {"frequency_cm-1": 835, "symmetry": "A′", "relative_intensity": null, "raman_active": true, "kinetic_energy": "O 72%, V 27%", "motion": "stretches V–O antisymmetrically"}, {"frequency_cm-1": 844, "symmetry": "E″", "relative_intensity": null, "raman_active": true, "kinetic_energy": "O 68%, V 31%", "motion": "stretches V–O antisymmetrically"}, {"frequency_cm-1": 845, "symmetry": "E′ (⊥ c)", "relative_intensity": 0, "raman_active": true, "kinetic_energy": "O 71%, V 29%", "motion": "stretches V–O antisymmetrically"}, {"frequency_cm-1": 861, "symmetry": "A″ (∥ c)", "relative_intensity": 0, "raman_active": false, "kinetic_energy": "O 67%, V 32%", "motion": "stretches V–O antisymmetrically"}, {"frequency_cm-1": 869, "symmetry": "E′ (⊥ c)", "relative_intensity": 4, "raman_active": true, "kinetic_energy": "O 85%", "motion": "stretches V–O"}, {"frequency_cm-1": 876, "symmetry": "A′", "relative_intensity": null, "raman_active": true, "kinetic_energy": "O 90%", "motion": "stretches V–O"}, {"frequency_cm-1": 882, "symmetry": "E′ (⊥ c)", "relative_intensity": 9, "raman_active": true, "kinetic_energy": "O 91%", "motion": "stretches V–O"}, {"frequency_cm-1": 882, "symmetry": "A′", "relative_intensity": null, "raman_active": true, "kinetic_energy": "O 89%", "motion": "stretches V–O"}, {"frequency_cm-1": 892, "symmetry": "E′ (⊥ c)", "relative_intensity": 6, "raman_active": true, "kinetic_energy": "O 79%, V 20%", "motion": "stretches V–O"}, {"frequency_cm-1": 894, "symmetry": "A′", "relative_intensity": null, "raman_active": true, "kinetic_energy": "O 72%, V 27%", "motion": "stretches V–O antisymmetrically"}, {"frequency_cm-1": 956, "symmetry": "A′", "relative_intensity": null, "raman_active": true, "kinetic_energy": "O 72%, V 27%", "motion": "stretches V–O antisymmetrically"}]}, "ground_state": {"method": "r²SCAN", "program": "dft", "energy_above_hull_meV_per_atom": 0, "magnetic_order": "none"}, "notes_on_the_results": {"notes": ["The Born charges, as means over directions and each element's atoms, are 2.54 for Ca, 3.37 for V and −1.83 for O. A line's dipole needn't follow from the mean Born charges, since their principal values run from −3.69 to −0.79 for O.", "The lowest vibration at Γ, at 20i cm⁻¹, is too near zero to tell whether the crystal would distort.", "The remaining notes are on the crystal's structure and ground state.", "Learned potentials relaxed some other structures of this formula and put them higher, and DFT didn't calculate them, so one may still be lower."]}, "run_times": {"this_property": ["r²SCAN DFPT Γ-point phonons, permittivity and Born charges with their ground state (41 atoms, 36 k-points, further k-points of its own for the field's response): 3.8 min on 16 vCPUs (AMD EPYC)."]}}